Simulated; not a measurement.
{"series": "CCHCHCHCCHC* → CHCCHCHCHC* + C*, on the clean faces of conductors", "what_changes": "the face", "about": "These values are gathered from the members' own records, and the series may have further members that aren't given here. A pair of members is compared in the methods that have both. The methods disagree on it if two put it in opposite orders, each by more than any stated margin, and it's otherwise too close to tell if one is within that margin. Signs are counted likewise. A percentage is null where the mean size is within the margin. Agreement between methods doesn't show that they're right.", "quantities": [{"quantity": "the reaction's energy, in eV", "methods_and_checks": ["Plane-wave PAW DFT. rev-vdW-DF2 made the structures and vibrations, from starts that learned potentials proposed, and r²SCAN+rVV10, optB88-vdW and RPBE are single points on those structures. optB88-vdW is close kin to rev-vdW-DF2, so their agreement shows little, and RPBE has no dispersion, so it binds large fragments too weakly. A star marks what is adsorbed. Each fragment is alone in its cell on a clean face, where a film that grows is crowded and rough. Energies are electronic, with no zero-point energy unless they say so. Against 9 binding energies of H, O and small molecules on Ru, Rh and Ir, derived from measurements, the mean absolute error was 0.33 eV (29% of the mean size) in rev-vdW-DF2, 0.49 (43%) in r²SCAN+rVV10, 0.33 (29%) in optB88-vdW and 0.29 (25%) in RPBE. In rev-vdW-DF2, all of them were too strong. RPBE's error is mostly that of NH₃ and two alkanes, which it binds too weakly or not at all. In rev-vdW-DF2, 7 differences between them of over 0.2 eV (0.61 on average) were 25% off, and 100% had the right sign. So rev-vdW-DF2 missed our pass mark (0.2 eV and 25%, with differences under 50% off and 85% right in sign). Trends between faces are barely tested. No measured case had a halogen, a precursor or a large ligand, or was on Mo or a compound."], "members": [{"member": "Ir(111)", "rev-vdW-DF2": 0.13, "r²SCAN+rVV10": 0.08, "optB88-vdW": 0.15, "RPBE": 0.12}, {"member": "Rh(211)", "rev-vdW-DF2": -0.48, "r²SCAN+rVV10": -0.63, "optB88-vdW": -0.39, "RPBE": -0.39}], "agreement": {"margin": 0.05, "all methods but RPBE": {"on_each_member's_sign": {"agree": 2, "disagree": 0}, "on_each_pair's_order": {"agree": 1, "disagree": 0}}, "all methods": {"on_each_member's_sign": {"agree": 2, "disagree": 0}, "on_each_pair's_order": {"agree": 1, "disagree": 0}}, "r²SCAN+rVV10 against rev-vdW-DF2": {"on_each_member's_sign": {"agree": 2, "disagree": 0}, "on_each_pair's_order": {"agree": 1, "disagree": 0}, "mean_difference": -0.1, "mean_absolute_difference_as_percent_of_the_mean_size": 32.8, "mean_absolute_difference_in_changes_between_members_as_percent_of_their_mean_size": 16.4}, "optB88-vdW against rev-vdW-DF2": {"on_each_member's_sign": {"agree": 2, "disagree": 0}, "on_each_pair's_order": {"agree": 1, "disagree": 0}, "mean_difference": 0.055, "mean_absolute_difference_as_percent_of_the_mean_size": 18.0, "mean_absolute_difference_in_changes_between_members_as_percent_of_their_mean_size": 11.5}, "RPBE against rev-vdW-DF2": {"on_each_member's_sign": {"agree": 2, "disagree": 0}, "on_each_pair's_order": {"agree": 1, "disagree": 0}, "mean_difference": 0.04, "mean_absolute_difference_as_percent_of_the_mean_size": 16.4, "mean_absolute_difference_in_changes_between_members_as_percent_of_their_mean_size": 16.4}}}, {"quantity": "the barrier, as the rise from the reactants to the highest of them, the top and the products, in eV", "methods_and_checks": ["Plane-wave PAW DFT. rev-vdW-DF2 made the structures and vibrations, from starts that learned potentials proposed, and r²SCAN+rVV10, optB88-vdW and RPBE are single points on those structures. optB88-vdW is close kin to rev-vdW-DF2, so their agreement shows little, and RPBE has no dispersion, so it binds large fragments too weakly. A star marks what is adsorbed. Each fragment is alone in its cell on a clean face, where a film that grows is crowded and rough. Energies are electronic, with no zero-point energy unless they say so. Against 15 barriers of small molecules on Ru, Rh, Ir and NiAl, derived from measurements (three are those of functionals that match molecular beams, one of them RPBE), the mean absolute error was 0.41 eV (46% of the mean size) in rev-vdW-DF2, 0.50 (55%) in r²SCAN+rVV10, 0.35 (39%) in optB88-vdW and 0.16 (18%) in RPBE. On average rev-vdW-DF2 put the 7 from the gas 0.56 eV (77%) too low, the 5 splittings on the surface 0.29 eV (31%) too low and the 3 recombinations 0.28 eV (22%) too high. In rev-vdW-DF2, 29 differences between them of over 0.2 eV (0.87 on average) were 58% off, and 86% had the right sign. So rev-vdW-DF2 missed our pass mark (0.2 eV and 25%, with differences under 50% off and 85% right in sign). RPBE met it. Trends between faces are barely tested. No measured case had a halogen, a precursor or a large ligand, or was on Mo or a silicide."], "members": [{"member": "Ir(111)", "rev-vdW-DF2": 1.79, "r²SCAN+rVV10": 2.0, "optB88-vdW": 1.57, "RPBE": 1.42}, {"member": "Rh(211)", "rev-vdW-DF2": 1.26, "r²SCAN+rVV10": 1.32, "optB88-vdW": 1.24, "RPBE": 1.27}], "agreement": {"margin": 0.05, "all methods but RPBE": {"on_each_member's_sign": {"agree": 2, "disagree": 0}, "on_each_pair's_order": {"agree": 1, "disagree": 0}}, "all methods": {"on_each_member's_sign": {"agree": 2, "disagree": 0}, "on_each_pair's_order": {"agree": 1, "disagree": 0}}, "r²SCAN+rVV10 against rev-vdW-DF2": {"on_each_member's_sign": {"agree": 2, "disagree": 0}, "on_each_pair's_order": {"agree": 1, "disagree": 0}, "mean_difference": 0.135, "mean_absolute_difference_as_percent_of_the_mean_size": 8.9, "mean_absolute_difference_in_changes_between_members_as_percent_of_their_mean_size": 28.3}, "optB88-vdW against rev-vdW-DF2": {"on_each_member's_sign": {"agree": 2, "disagree": 0}, "on_each_pair's_order": {"agree": 1, "disagree": 0}, "mean_difference": -0.12, "mean_absolute_difference_as_percent_of_the_mean_size": 7.9, "mean_absolute_difference_in_changes_between_members_as_percent_of_their_mean_size": 37.7}, "RPBE against rev-vdW-DF2": {"on_each_member's_sign": {"agree": 2, "disagree": 0}, "on_each_pair's_order": {"agree": 1, "disagree": 0}, "mean_difference": -0.18, "mean_absolute_difference_as_percent_of_the_mean_size": 12.5, "mean_absolute_difference_in_changes_between_members_as_percent_of_their_mean_size": 71.7}}}]}